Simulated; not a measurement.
{"formula": "Mg6Rh2Ir", "space_group": "P-3m1", "property": "plasma frequency and Fermi velocity", "method": {"name": "r²SCAN", "program": "The DFT code and BoltzTraP2 26.3.1", "known_error": "In our tests on 28 metals, its plasma frequencies missed the measured ones by 13% in the median and were mostly too high, most of all in the magnets Fe and FeSn, at 1.7 and 2.6 times the measured."}, "notes": ["BoltzTraP2 interpolated the bands from 192 irreducible k-points. The sums over the Fermi surface are at 300 K, without spin–orbit coupling. The plasma frequency is Drude's, unscreened. All electrons are taken to have one mean free path λ, which isn't calculated. Correlations that make electrons heavier are left out."], "structure": {"cell": {"a": 4.492, "c": 8.504}, "sites": [["Mg", "2c", 0, 0, 0.2982], ["Mg", "2d", "1/3", "2/3", 0.0898], ["Mg", "2d", "1/3", "2/3", 0.4354], ["Rh", "2d", "1/3", "2/3", 0.76], ["Ir", "1a", 0, 0, 0]], "relaxed_in": "r²SCAN", "starting_structure": "a calculated one from the Alexandria database"}, "values": {"plasma_frequency_eV": 4.85, "rms_fermi_velocity_1e5_m_per_s": 6.82, "resistivity_times_mean_free_path_1e-16_ohm_m2": 15.1, "lowest_plasma_frequency_eV": 3.98, "highest_plasma_frequency_eV": 5.23, "resistivity_times_mean_free_path_along_best_axis_1e-16_ohm_m2": 13.4, "resistivity_times_mean_free_path_along_worst_axis_1e-16_ohm_m2": 20.2}, "ground_state": {"method": "r²SCAN", "program": "dft", "energy_above_hull_meV_per_atom": 63, "magnetic_order": "none"}, "notes_on_the_results": {"notes": ["The plasma frequency is 5.23 eV in the ab plane and 3.98 along c, with a root mean square of 4.85. On their own k-mesh, these sums have 0.32 states per eV and atom at the Fermi level.", "The resistivity times λ is 13.4 × 10⁻¹⁶ Ω m² in the ab plane and 20.2 along c, with a harmonic mean of 15.1."]}, "run_times": {"this_property": ["r²SCAN single point with band energies (9 atoms, 375 k-points, bands at 69 k-points): 18 s on 4 vCPUs (AMD EPYC).", "r²SCAN single point with band energies, 2 runs (9 atoms, 375 k-points): 9 s (bands at 192 k-points) and 11 s (bands at 320 k-points) on 16 vCPUs (AMD EPYC).", "BoltzTraP2, band interpolation and Boltzmann transport, 2 runs (9 atoms): 9 s (6 bands, 192 irreducible k-points) and 10 s (5 bands, 69 irreducible k-points) on 4 vCPUs (AMD EPYC).", "Together these used 7.8 vCPU-minutes."]}}